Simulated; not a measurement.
{"series": "XPS lines: the dangling bond left at site 168 in a stack of Si₃N₄ on the polar faces of Al₀.₂₅Ga₀.₇₅N, and in stacks of the same bonding, by the channel's share of Al", "what_changes": "the channel's share of Al. The atom with the hole differs too, as each member says", "about": "These values are gathered from the members' own records, and the series may have further members that aren't given here. A pair of members is compared in the methods that have both. The methods disagree on it if two put it in opposite orders, each by more than any stated margin, and it's otherwise too close to tell if one is within that margin. Signs are counted likewise. A percentage is null where the mean size is within the margin. Agreement between methods doesn't show that they're right.", "quantities": [{"quantity": "the change that the defect makes in an atom's N 1s binding energy, in eV, with the defect in charge +1", "methods_and_checks": [{"for": ["0%: a dangling bond on Si, backed by three N (built at H168), 0.6 Å into the amorphous Si₃N₄ from interface 2: N7, 1.9 Å from the defect's centre, with bonds to three Ga and one Si"], "about": "XPS binding energies by ΔSCF in VASP 6.6.1, with plane waves to 420 eV and PAW potentials, in the screened hybrid HSE06, the meta-GGA r²SCAN and the GGA PBEsol, each self-consistent. A binding energy is the total energy with one core electron taken from one atom, less the ground state's, with the atoms held. The valence electrons relax about the hole. The hole is spherical and has no spin, and the other core electrons are frozen, so there are no multiplets, spin–orbit splittings, satellites or widths. The structures were relaxed beforehand in our DFT code's HSE06. The runs have the one k-point (¼, ¼, ¼). The electron leaves the cell, and the hole's periodic images are removed by this study's own solution of Komsa and Pasquarello's model, with the layers' calculated optical permittivities. That leaves a lone hole at its nearest interface, with the thick layer on each side going on for ever, and with any layer of under 8.5 Å between them as it is. No layer has free carriers. The defect has the lowest form that a search found near its site, from starts that were built by rule or proposed by learned potentials. It's named as it was built, and its bonds show what it became. Only a few of the added and near atoms have a hole. Most near ones were picked for a bond to an added atom or for the largest change of their potential in our DFT code, so they aren't typical. Each charge has the spin that a search for lower electronic states found in our DFT code, and keeps it with the hole. Of the charges that stayed at the defect, those given are up to three that HSE06 has lowest as the Fermi level crosses the gap of GaN, with the one at its top, and the neutral one of a bare O vacancy. None under −4 was tried, and those over +4 only for some impurities and added protons. The defect's own images are removed by that model too, with static permittivities, and its cell is lined up with the clean stack at the far atoms. Each binding energy is calculated as a difference from the same line in a gas, and put on an absolute scale by the measured N 1s at 405.56 eV in NH₃ (as given in Huang, J. Chem. Theory Comput., 20, 7990, 2024). A shift uses no measured value. The valence edge of GaN is its bulk's, at the layer's middle in the clean stack, in each functional's own bands, and a crystal's includes spin–orbit coupling. Its distance from this cell's last filled level is our DFT code's, with r²SCAN's for PBEsol. A measurement from the Fermi level is higher by that level's height over the edge. Against measurements, this study's HSE06 values (r²SCAN's at metals) were off on average by 0.32 eV (28.4%) in 55 shifts of atoms at interfaces or defects (with the right sign in 50 of the 51 of 0.3 eV or more), 0.33 eV (12.1%) in 16 shifts between layers (with the right sign in 16 of the 16 of 0.3 eV or more) and 0.42 eV (42% of a typical shift of 1 eV) in 38 lines counted from another element's or from a metal's Fermi level. Our marks are 25% with nine right signs in ten for each of the first two groups, and 0.5 eV for the third. By those, the first misses. Without GeO₂'s values, whose miss led us to change Ge's PAW file, the first group was 0.29 eV (26.6%) off, and the first misses. 49 more measured values have no calculated one. A measured peak's assignment to a bonding is itself often inferred, and some were measured on another shell, as Ga's and Ge's 3d. As a test of the frozen core, HSE06's shifts between gas molecules were set against all-electron ΔSCF in PySCF: N 1s was, on average over 5 shifts, 0.07 eV (2%) off. Each value is one atom's, in one small model, and atoms of one bonding differ by a few tenths of an eV in a glass. The core is frozen but for the hole."}, {"for": ["25%: a dangling bond on Si, backed by three N (built at H168), 0.6 Å into the amorphous Si₃N₄ from interface 2: N248, 1.8 Å from the defect's centre, with bonds to three Si", "25%: a dangling bond on Si, backed by three N (built at H168), 0.6 Å into the amorphous Si₃N₄ from interface 2: N7, 1.9 Å from the defect's centre, with bonds to three Ga and one Si"], "about": "XPS binding energies by ΔSCF in VASP 6.6.1, with plane waves to 420 eV and PAW potentials, in the screened hybrid HSE06, the meta-GGA r²SCAN and the GGA PBEsol, each self-consistent. A binding energy is the total energy with one core electron taken from one atom, less the ground state's, with the atoms held. The valence electrons relax about the hole. The hole is spherical and has no spin, and the other core electrons are frozen, so there are no multiplets, spin–orbit splittings, satellites or widths. The structures were relaxed beforehand in our DFT code's HSE06. The runs have the one k-point (¼, ¼, ¼). The electron leaves the cell, and the hole's periodic images are removed by this study's own solution of Komsa and Pasquarello's model, with the layers' calculated optical permittivities. That leaves a lone hole at its nearest interface, with the thick layer on each side going on for ever, and with any layer of under 8.5 Å between them as it is. No layer has free carriers. The defect has the lowest form that a search found near its site, from starts that were built by rule or proposed by learned potentials. It's named as it was built, and its bonds show what it became. Only a few of the added and near atoms have a hole. Most near ones were picked for a bond to an added atom or for the largest change of their potential in our DFT code, so they aren't typical. Each charge has the spin that a search for lower electronic states found in our DFT code, and keeps it with the hole. Of the charges that stayed at the defect, those given are up to three that HSE06 has lowest as the Fermi level crosses the gap of Al₀.₂₅Ga₀.₇₅N, with the one at its top, and the neutral one of a bare O vacancy. None under −4 was tried, and those over +4 only for some impurities and added protons. The defect's own images are removed by that model too, with static permittivities, and its cell is lined up with the clean stack at the far atoms. Each binding energy is calculated as a difference from the same line in a gas, and put on an absolute scale by the measured N 1s at 405.56 eV in NH₃ (as given in Huang, J. Chem. Theory Comput., 20, 7990, 2024). A shift uses no measured value. The valence edge of Al₀.₂₅Ga₀.₇₅N is its bulk's, at the layer's middle in the clean stack, in each functional's own bands, and a crystal's includes spin–orbit coupling. Its distance from this cell's last filled level is our DFT code's, with r²SCAN's for PBEsol. A measurement from the Fermi level is higher by that level's height over the edge. Against measurements, this study's HSE06 values (r²SCAN's at metals) were off on average by 0.32 eV (28.4%) in 55 shifts of atoms at interfaces or defects (with the right sign in 50 of the 51 of 0.3 eV or more), 0.33 eV (12.1%) in 16 shifts between layers (with the right sign in 16 of the 16 of 0.3 eV or more) and 0.42 eV (42% of a typical shift of 1 eV) in 38 lines counted from another element's or from a metal's Fermi level. Our marks are 25% with nine right signs in ten for each of the first two groups, and 0.5 eV for the third. By those, the first misses. Without GeO₂'s values, whose miss led us to change Ge's PAW file, the first group was 0.29 eV (26.6%) off, and the first misses. 49 more measured values have no calculated one. A measured peak's assignment to a bonding is itself often inferred, and some were measured on another shell, as Ga's and Ge's 3d. As a test of the frozen core, HSE06's shifts between gas molecules were set against all-electron ΔSCF in PySCF: N 1s was, on average over 5 shifts, 0.07 eV (2%) off. Each value is one atom's, in one small model, and atoms of one bonding differ by a few tenths of an eV in a glass. The core is frozen but for the hole."}], "members": [{"member": "0%: a dangling bond on Si, backed by three N (built at H168), 0.6 Å into the amorphous Si₃N₄ from interface 2: N7, 1.9 Å from the defect's centre, with bonds to three Ga and one Si", "HSE06": 1.84, "r²SCAN": 1.76, "PBEsol": 1.66}, {"member": "25%: a dangling bond on Si, backed by three N (built at H168), 0.6 Å into the amorphous Si₃N₄ from interface 2: N248, 1.8 Å from the defect's centre, with bonds to three Si", "HSE06": 0.62, "r²SCAN": 0.6, "PBEsol": 0.57}, {"member": "25%: a dangling bond on Si, backed by three N (built at H168), 0.6 Å into the amorphous Si₃N₄ from interface 2: N7, 1.9 Å from the defect's centre, with bonds to three Ga and one Si", "HSE06": 1.82, "r²SCAN": 1.75, "PBEsol": 1.64}], "agreement": {"margin": 0.1, "all methods": {"on_each_member's_sign": {"agree": 3, "disagree": 0}, "on_each_pair's_order": {"agree": 2, "disagree": 0, "too_close_to_tell": 1}}, "r²SCAN against HSE06": {"on_each_member's_sign": {"agree": 3, "disagree": 0}, "on_each_pair's_order": {"agree": 2, "disagree": 0, "too_close_to_tell": 1}, "mean_difference": -0.0567, "mean_absolute_difference_as_percent_of_the_mean_size": 4.0, "mean_absolute_difference_in_changes_between_members_as_percent_of_their_mean_size": 4.9}, "PBEsol against HSE06": {"on_each_member's_sign": {"agree": 3, "disagree": 0}, "on_each_pair's_order": {"agree": 2, "disagree": 0, "too_close_to_tell": 1}, "mean_difference": -0.137, "mean_absolute_difference_as_percent_of_the_mean_size": 9.6, "mean_absolute_difference_in_changes_between_members_as_percent_of_their_mean_size": 10.7}}}, {"quantity": "the change that the defect makes in an atom's Si 2p binding energy, in eV, with the defect in charge +1", "methods_and_checks": [{"for": ["0%: a dangling bond on Si, backed by three N (built at H168), 0.6 Å into the amorphous Si₃N₄ from interface 2: Si167, 0.0 Å from the defect's centre, with bonds to four N"], "about": "XPS binding energies by ΔSCF in VASP 6.6.1, with plane waves to 420 eV and PAW potentials, in the screened hybrid HSE06, the meta-GGA r²SCAN and the GGA PBEsol, each self-consistent. A binding energy is the total energy with one core electron taken from one atom, less the ground state's, with the atoms held. The valence electrons relax about the hole. The hole is spherical and has no spin, and the other core electrons are frozen, so there are no multiplets, spin–orbit splittings, satellites or widths. The structures were relaxed beforehand in our DFT code's HSE06. The runs have the one k-point (¼, ¼, ¼). The electron leaves the cell, and the hole's periodic images are removed by this study's own solution of Komsa and Pasquarello's model, with the layers' calculated optical permittivities. That leaves a lone hole at its nearest interface, with the thick layer on each side going on for ever, and with any layer of under 8.5 Å between them as it is. No layer has free carriers. The defect has the lowest form that a search found near its site, from starts that were built by rule or proposed by learned potentials. It's named as it was built, and its bonds show what it became. Only a few of the added and near atoms have a hole. Most near ones were picked for a bond to an added atom or for the largest change of their potential in our DFT code, so they aren't typical. Each charge has the spin that a search for lower electronic states found in our DFT code, and keeps it with the hole. Of the charges that stayed at the defect, those given are up to three that HSE06 has lowest as the Fermi level crosses the gap of GaN, with the one at its top, and the neutral one of a bare O vacancy. None under −4 was tried, and those over +4 only for some impurities and added protons. The defect's own images are removed by that model too, with static permittivities, and its cell is lined up with the clean stack at the far atoms. Each binding energy is calculated as a difference from the same line in a gas, and put on an absolute scale by the measured Si 2p at 107.3 eV in SiH₄ (as given in Ozaki, arXiv:1607.05544, 2016). A shift uses no measured value. The valence edge of GaN is its bulk's, at the layer's middle in the clean stack, in each functional's own bands, and a crystal's includes spin–orbit coupling. Its distance from this cell's last filled level is our DFT code's, with r²SCAN's for PBEsol. A measurement from the Fermi level is higher by that level's height over the edge. Against measurements, this study's HSE06 values (r²SCAN's at metals) were off on average by 0.32 eV (28.4%) in 55 shifts of atoms at interfaces or defects (with the right sign in 50 of the 51 of 0.3 eV or more), 0.33 eV (12.1%) in 16 shifts between layers (with the right sign in 16 of the 16 of 0.3 eV or more) and 0.42 eV (42% of a typical shift of 1 eV) in 38 lines counted from another element's or from a metal's Fermi level. Our marks are 25% with nine right signs in ten for each of the first two groups, and 0.5 eV for the third. By those, the first misses. Without GeO₂'s values, whose miss led us to change Ge's PAW file, the first group was 0.29 eV (26.6%) off, and the first misses. 49 more measured values have no calculated one. A measured peak's assignment to a bonding is itself often inferred, and some were measured on another shell, as Ga's and Ge's 3d. Of the shifts in the first two groups, Si's 36 were 0.20 eV (10.8%) off. As a test of the frozen core, HSE06's shifts between gas molecules were set against all-electron ΔSCF in PySCF: Si 2p was, on average over 5 shifts, 0.26 eV (12%) too large. Each value is one atom's, in one small model, and atoms of one bonding differ by a few tenths of an eV in a glass. The core is frozen but for the hole."}, {"for": ["25%: a dangling bond on Si, backed by three N (built at H168), 0.6 Å into the amorphous Si₃N₄ from interface 2: Si167, 0.0 Å from the defect's centre, with bonds to four N"], "about": "XPS binding energies by ΔSCF in VASP 6.6.1, with plane waves to 420 eV and PAW potentials, in the screened hybrid HSE06, the meta-GGA r²SCAN and the GGA PBEsol, each self-consistent. A binding energy is the total energy with one core electron taken from one atom, less the ground state's, with the atoms held. The valence electrons relax about the hole. The hole is spherical and has no spin, and the other core electrons are frozen, so there are no multiplets, spin–orbit splittings, satellites or widths. The structures were relaxed beforehand in our DFT code's HSE06. The runs have the one k-point (¼, ¼, ¼). The electron leaves the cell, and the hole's periodic images are removed by this study's own solution of Komsa and Pasquarello's model, with the layers' calculated optical permittivities. That leaves a lone hole at its nearest interface, with the thick layer on each side going on for ever, and with any layer of under 8.5 Å between them as it is. No layer has free carriers. The defect has the lowest form that a search found near its site, from starts that were built by rule or proposed by learned potentials. It's named as it was built, and its bonds show what it became. Only a few of the added and near atoms have a hole. Most near ones were picked for a bond to an added atom or for the largest change of their potential in our DFT code, so they aren't typical. Each charge has the spin that a search for lower electronic states found in our DFT code, and keeps it with the hole. Of the charges that stayed at the defect, those given are up to three that HSE06 has lowest as the Fermi level crosses the gap of Al₀.₂₅Ga₀.₇₅N, with the one at its top, and the neutral one of a bare O vacancy. None under −4 was tried, and those over +4 only for some impurities and added protons. The defect's own images are removed by that model too, with static permittivities, and its cell is lined up with the clean stack at the far atoms. Each binding energy is calculated as a difference from the same line in a gas, and put on an absolute scale by the measured Si 2p at 107.3 eV in SiH₄ (as given in Ozaki, arXiv:1607.05544, 2016). A shift uses no measured value. The valence edge of Al₀.₂₅Ga₀.₇₅N is its bulk's, at the layer's middle in the clean stack, in each functional's own bands, and a crystal's includes spin–orbit coupling. Its distance from this cell's last filled level is our DFT code's, with r²SCAN's for PBEsol. A measurement from the Fermi level is higher by that level's height over the edge. Against measurements, this study's HSE06 values (r²SCAN's at metals) were off on average by 0.32 eV (28.4%) in 55 shifts of atoms at interfaces or defects (with the right sign in 50 of the 51 of 0.3 eV or more), 0.33 eV (12.1%) in 16 shifts between layers (with the right sign in 16 of the 16 of 0.3 eV or more) and 0.42 eV (42% of a typical shift of 1 eV) in 38 lines counted from another element's or from a metal's Fermi level. Our marks are 25% with nine right signs in ten for each of the first two groups, and 0.5 eV for the third. By those, the first misses. Without GeO₂'s values, whose miss led us to change Ge's PAW file, the first group was 0.29 eV (26.6%) off, and the first misses. 49 more measured values have no calculated one. A measured peak's assignment to a bonding is itself often inferred, and some were measured on another shell, as Ga's and Ge's 3d. Of the shifts in the first two groups, Si's 36 were 0.20 eV (10.8%) off. As a test of the frozen core, HSE06's shifts between gas molecules were set against all-electron ΔSCF in PySCF: Si 2p was, on average over 5 shifts, 0.26 eV (12%) too large. Each value is one atom's, in one small model, and atoms of one bonding differ by a few tenths of an eV in a glass. The core is frozen but for the hole."}], "members": [{"member": "0%: a dangling bond on Si, backed by three N (built at H168), 0.6 Å into the amorphous Si₃N₄ from interface 2: Si167, 0.0 Å from the defect's centre, with bonds to four N", "HSE06": 1.01, "r²SCAN": 0.97, "PBEsol": 0.94}, {"member": "25%: a dangling bond on Si, backed by three N (built at H168), 0.6 Å into the amorphous Si₃N₄ from interface 2: Si167, 0.0 Å from the defect's centre, with bonds to four N", "HSE06": 1.03, "r²SCAN": 0.99, "PBEsol": 0.95}], "agreement": {"margin": 0.1, "all methods": {"on_each_member's_sign": {"agree": 2, "disagree": 0}, "on_each_pair's_order": {"agree": 0, "disagree": 0, "too_close_to_tell": 1}}, "r²SCAN against HSE06": {"on_each_member's_sign": {"agree": 2, "disagree": 0}, "on_each_pair's_order": {"agree": 0, "disagree": 0, "too_close_to_tell": 1}, "mean_difference": -0.04, "mean_absolute_difference_as_percent_of_the_mean_size": 3.9, "mean_absolute_difference_in_changes_between_members_as_percent_of_their_mean_size": null}, "PBEsol against HSE06": {"on_each_member's_sign": {"agree": 2, "disagree": 0}, "on_each_pair's_order": {"agree": 0, "disagree": 0, "too_close_to_tell": 1}, "mean_difference": -0.075, "mean_absolute_difference_as_percent_of_the_mean_size": 7.4, "mean_absolute_difference_in_changes_between_members_as_percent_of_their_mean_size": null}}}, {"quantity": "the change that the defect makes in an atom's N 1s binding energy, in eV, with the defect in charge 0", "methods_and_checks": [{"for": ["0%: a dangling bond on Si, backed by three N (built at H168), 1.0 Å into the amorphous Si₃N₄ from interface 2: N7, 3.6 Å from the defect's centre, with bonds to three Ga"], "about": "XPS binding energies by ΔSCF in VASP 6.6.1, with plane waves to 420 eV and PAW potentials, in the screened hybrid HSE06, the meta-GGA r²SCAN and the GGA PBEsol, each self-consistent. A binding energy is the total energy with one core electron taken from one atom, less the ground state's, with the atoms held. The valence electrons relax about the hole. The hole is spherical and has no spin, and the other core electrons are frozen, so there are no multiplets, spin–orbit splittings, satellites or widths. The structures were relaxed beforehand in our DFT code's HSE06. The runs have the one k-point (¼, ¼, ¼). The electron leaves the cell, and the hole's periodic images are removed by this study's own solution of Komsa and Pasquarello's model, with the layers' calculated optical permittivities. That leaves a lone hole at its nearest interface, with the thick layer on each side going on for ever, and with any layer of under 8.5 Å between them as it is. No layer has free carriers. The defect has the lowest form that a search found near its site, from starts that were built by rule or proposed by learned potentials. It's named as it was built, and its bonds show what it became. Only a few of the added and near atoms have a hole. Most near ones were picked for a bond to an added atom or for the largest change of their potential in our DFT code, so they aren't typical. Each charge has the spin that a search for lower electronic states found in our DFT code, and keeps it with the hole. Of the charges that stayed at the defect, those given are up to three that HSE06 has lowest as the Fermi level crosses the gap of GaN, with the one at its top, and the neutral one of a bare O vacancy. None under −4 was tried, and those over +4 only for some impurities and added protons. The defect's own images are removed by that model too, with static permittivities, and its cell is lined up with the clean stack at the far atoms. Each binding energy is calculated as a difference from the same line in a gas, and put on an absolute scale by the measured N 1s at 405.56 eV in NH₃ (as given in Huang, J. Chem. Theory Comput., 20, 7990, 2024). A shift uses no measured value. The valence edge of GaN is its bulk's, at the layer's middle in the clean stack, in each functional's own bands, and a crystal's includes spin–orbit coupling. Its distance from this cell's last filled level is our DFT code's, with r²SCAN's for PBEsol. A measurement from the Fermi level is higher by that level's height over the edge. Against measurements, this study's HSE06 values (r²SCAN's at metals) were off on average by 0.32 eV (28.4%) in 55 shifts of atoms at interfaces or defects (with the right sign in 50 of the 51 of 0.3 eV or more), 0.33 eV (12.1%) in 16 shifts between layers (with the right sign in 16 of the 16 of 0.3 eV or more) and 0.42 eV (42% of a typical shift of 1 eV) in 38 lines counted from another element's or from a metal's Fermi level. Our marks are 25% with nine right signs in ten for each of the first two groups, and 0.5 eV for the third. By those, the first misses. Without GeO₂'s values, whose miss led us to change Ge's PAW file, the first group was 0.29 eV (26.6%) off, and the first misses. 49 more measured values have no calculated one. A measured peak's assignment to a bonding is itself often inferred, and some were measured on another shell, as Ga's and Ge's 3d. As a test of the frozen core, HSE06's shifts between gas molecules were set against all-electron ΔSCF in PySCF: N 1s was, on average over 5 shifts, 0.07 eV (2%) off. Each value is one atom's, in one small model, and atoms of one bonding differ by a few tenths of an eV in a glass. The core is frozen but for the hole."}, {"for": ["25%: a dangling bond on Si, backed by three N (built at H168), 1.0 Å into the amorphous Si₃N₄ from interface 2: N248, 1.8 Å from the defect's centre, with bonds to three Si", "25%: a dangling bond on Si, backed by three N (built at H168), 1.0 Å into the amorphous Si₃N₄ from interface 2: N7, 3.6 Å from the defect's centre, with bonds to three Ga"], "about": "XPS binding energies by ΔSCF in VASP 6.6.1, with plane waves to 420 eV and PAW potentials, in the screened hybrid HSE06, the meta-GGA r²SCAN and the GGA PBEsol, each self-consistent. A binding energy is the total energy with one core electron taken from one atom, less the ground state's, with the atoms held. The valence electrons relax about the hole. The hole is spherical and has no spin, and the other core electrons are frozen, so there are no multiplets, spin–orbit splittings, satellites or widths. The structures were relaxed beforehand in our DFT code's HSE06. The runs have the one k-point (¼, ¼, ¼). The electron leaves the cell, and the hole's periodic images are removed by this study's own solution of Komsa and Pasquarello's model, with the layers' calculated optical permittivities. That leaves a lone hole at its nearest interface, with the thick layer on each side going on for ever, and with any layer of under 8.5 Å between them as it is. No layer has free carriers. The defect has the lowest form that a search found near its site, from starts that were built by rule or proposed by learned potentials. It's named as it was built, and its bonds show what it became. Only a few of the added and near atoms have a hole. Most near ones were picked for a bond to an added atom or for the largest change of their potential in our DFT code, so they aren't typical. Each charge has the spin that a search for lower electronic states found in our DFT code, and keeps it with the hole. Of the charges that stayed at the defect, those given are up to three that HSE06 has lowest as the Fermi level crosses the gap of Al₀.₂₅Ga₀.₇₅N, with the one at its top, and the neutral one of a bare O vacancy. None under −4 was tried, and those over +4 only for some impurities and added protons. The defect's own images are removed by that model too, with static permittivities, and its cell is lined up with the clean stack at the far atoms. Each binding energy is calculated as a difference from the same line in a gas, and put on an absolute scale by the measured N 1s at 405.56 eV in NH₃ (as given in Huang, J. Chem. Theory Comput., 20, 7990, 2024). A shift uses no measured value. The valence edge of Al₀.₂₅Ga₀.₇₅N is its bulk's, at the layer's middle in the clean stack, in each functional's own bands, and a crystal's includes spin–orbit coupling. Its distance from this cell's last filled level is our DFT code's, with r²SCAN's for PBEsol. A measurement from the Fermi level is higher by that level's height over the edge. Against measurements, this study's HSE06 values (r²SCAN's at metals) were off on average by 0.32 eV (28.4%) in 55 shifts of atoms at interfaces or defects (with the right sign in 50 of the 51 of 0.3 eV or more), 0.33 eV (12.1%) in 16 shifts between layers (with the right sign in 16 of the 16 of 0.3 eV or more) and 0.42 eV (42% of a typical shift of 1 eV) in 38 lines counted from another element's or from a metal's Fermi level. Our marks are 25% with nine right signs in ten for each of the first two groups, and 0.5 eV for the third. By those, the first misses. Without GeO₂'s values, whose miss led us to change Ge's PAW file, the first group was 0.29 eV (26.6%) off, and the first misses. 49 more measured values have no calculated one. A measured peak's assignment to a bonding is itself often inferred, and some were measured on another shell, as Ga's and Ge's 3d. As a test of the frozen core, HSE06's shifts between gas molecules were set against all-electron ΔSCF in PySCF: N 1s was, on average over 5 shifts, 0.07 eV (2%) off. Each value is one atom's, in one small model, and atoms of one bonding differ by a few tenths of an eV in a glass. The core is frozen but for the hole."}], "members": [{"member": "0%: a dangling bond on Si, backed by three N (built at H168), 1.0 Å into the amorphous Si₃N₄ from interface 2: N7, 3.6 Å from the defect's centre, with bonds to three Ga", "HSE06": 0.0, "r²SCAN": 0.0, "PBEsol": 0.0}, {"member": "25%: a dangling bond on Si, backed by three N (built at H168), 1.0 Å into the amorphous Si₃N₄ from interface 2: N248, 1.8 Å from the defect's centre, with bonds to three Si", "HSE06": -0.08, "r²SCAN": -0.09, "PBEsol": -0.07}, {"member": "25%: a dangling bond on Si, backed by three N (built at H168), 1.0 Å into the amorphous Si₃N₄ from interface 2: N7, 3.6 Å from the defect's centre, with bonds to three Ga", "HSE06": 0.0, "r²SCAN": 0.0, "PBEsol": 0.0}], "agreement": {"margin": 0.1, "all methods": {"on_each_member's_sign": {"agree": 0, "disagree": 0, "too_close_to_tell": 3}, "on_each_pair's_order": {"agree": 0, "disagree": 0, "too_close_to_tell": 3}}, "r²SCAN against HSE06": {"on_each_member's_sign": {"agree": 0, "disagree": 0, "too_close_to_tell": 3}, "on_each_pair's_order": {"agree": 0, "disagree": 0, "too_close_to_tell": 3}, "mean_difference": -0.00333, "mean_absolute_difference_as_percent_of_the_mean_size": null, "mean_absolute_difference_in_changes_between_members_as_percent_of_their_mean_size": null}, "PBEsol against HSE06": {"on_each_member's_sign": {"agree": 0, "disagree": 0, "too_close_to_tell": 3}, "on_each_pair's_order": {"agree": 0, "disagree": 0, "too_close_to_tell": 3}, "mean_difference": 0.00333, "mean_absolute_difference_as_percent_of_the_mean_size": null, "mean_absolute_difference_in_changes_between_members_as_percent_of_their_mean_size": null}}}]}